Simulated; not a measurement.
{"formula": "CsYTe3O8", "space_group": "R-3", "property": "the band gap in LAK, TASK, mTASK or HLE17, semilocal stand-ins for a hybrid", "method": {"name": "a meta-GGA made for gaps, starting from the crystal as relaxed in r²SCAN", "program": "VASP 6.6.1", "settings": {"functional": "mTASK"}, "run_in": "mTASK", "in_general": "Each meta-GGA is self-consistent on the ground state's structure and magnetic order, without spin–orbit coupling. Against measured gaps, our mean signed errors for s–p semiconductors and for insulators over 4.5 eV were: TASK +0.1 and −0.5 eV, mTASK +0.4 and +0.5, LAK −0.2 and −2.4, HLE17 −0.3 and −1.7, and r²SCAN −0.6 and −2.5. All were low for oxides with empty d shells, and TASK averaged −0.7 in oxides and fluorides. VASP gives the levels, and our own scripts find the band edges. Any check in GPAW calls Libxc through a wrapper of our own for LAK and HLE17, and makes some of its PAW files afresh."}, "structure": {"cell": {"a": 7.341, "c": 29.149}, "sites": [["Cs", "6c", 0, 0, 0.1422], ["Y", "3a", 0, 0, 0], ["Y", "3b", 0, 0, 0.5], ["Te", "18f", 0.0011, 0.4972, 0.9402], ["O", "6c", 0, 0, 0.261], ["O", "6c", 0, 0, 0.383], ["O", "18f", 0.0062, 0.2486, 0.9515], ["O", "18f", 0.0413, 0.5244, 0.1227]], "relaxed_in": "r²SCAN", "starting_structure": "a measured one from the Crystallography Open Database"}, "values": {"band_gap_in_mTASK_in_eV": 4.72, "excess_of_the_least_direct_gap_over_the_band_gap_in_mTASK_in_eV": 0.04}, "notes_on_the_results": {"notes": ["Band gap in mTASK, by VASP, on the structure that r²SCAN gave: 4.72 eV, indirect, from a point near k = (0, 0.38, 0.58) to a point near k = (0.57, −0.19, 0.58). The least direct gap is 4.76 eV, at a point near k = (0.43, −0.14, 0.25). Here k is in the reciprocal axes of the conventional cell.", "Band gap in r²SCAN itself, by our DFT code in the ground state: 3.85 eV, indirect, from a point near k = (0, 0.39, 0.55) to a point near k = (0.65, −0.29, 0.49)."]}, "run_times": {"this_calculation": ["VASP, mTASK ground state and band-edge search (26 atoms, 25 k-points): 23 min on 16 vCPUs (Intel Xeon)."]}}